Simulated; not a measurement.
{"formula": "Li2Ba2BiP", "space_group": "P-6m2", "property": "orbital make-up of the electronic states", "method": {"name": "r²SCAN+rVV10, with Löwdin's projections of the states", "program": "our DFT code", "known_error": "In our tests on 61 crystals, our DFT code and VASP agreed within 0.05 eV on a centre and 1 point on a share nine times in ten, but another choice of orbitals often changes a share by 10 to 60% of itself, and typically moves a centre by 0.1 eV, or by 0.3 for an early metal's d and 0.7 for a metal's p."}, "notes": ["Our DFT code projects the states on free atoms' orbitals, made orthogonal by Löwdin's method, and our own script averages over energy, so counts and shares are approximate.", "A shell's centre is the mean energy of the middle 80% of its filled states, over all its element's atoms, and its marks are the means around their 10% and 90% points. Its count includes its share of the bonds, so a formally empty shell has one too.", "Energies are from the valence-band top, and states are counted down to −17 eV. A shell may have gaps between its marks, so its centre is a mean and needn't be a level. Weight in a distant band can pull a mark far out, and the centre too.", "The shares of the highest filled and the lowest empty state are means over any states that are degenerate with them. Those within 0.3 eV can differ, since a flatter band nearby can outweigh that state.", "The rest of the states lies in shells that aren't named, such as most elements' outer s, or in no orbital, as between the atoms. Most metals' empty p shells aren't projected on, so their neighbours' counts and shares take in part of that weight.", "The empty d shell of Ba is projected on for the shares, and not for the counts.", "The d shell of Ba is wide enough to take in part of the neighbours' states, so its weight in the filled states can be too high.", "These states are calculated without spin–orbit coupling, which would split Ba 5p and Bi 6p, and could mix or swap the make-up of the band edges.", "The remaining notes are on the crystal's structure and ground state.", "The ground state's two gaps alone don't show whether spin–orbit coupling has inverted the bands.", "Without spin–orbit coupling, the gap in r²SCAN+rVV10 of a compound of Pb, Bi or Po can be far wider than the real one, as it is in PbTe and Bi₂Te₃.", "With spin–orbit coupling a gap in r²SCAN+rVV10 is usually too narrow, unless the bands are inverted, so it needn't be nearer the real one than the gap without."], "structure": {"cell": {"a": 4.749, "c": 8.942}, "sites": [["Li", "1a", 0, 0, 0], ["Li", "1d", "1/3", "2/3", 0.5], ["Ba", "2i", "2/3", "1/3", 0.234], ["Bi", "1b", 0, 0, 0.5], ["P", "1c", "1/3", "2/3", 0]], "relaxed_in": "r²SCAN+rVV10", "starting_structure": "a calculated one from the Open Quantum Materials Database"}, "values": {"filled_shells": {"Ba 5p": {"electrons_per_atom": 6.0, "centre_eV": -13.52, "lower_mark_eV": -13.7, "upper_mark_eV": -13.2}, "Bi 6s": {"electrons_per_atom": 1.8, "centre_eV": -9.8, "lower_mark_eV": -10.1, "upper_mark_eV": -9.7}, "Bi 6p": {"electrons_per_atom": 4.9, "centre_eV": -1.26, "lower_mark_eV": -2.3, "upper_mark_eV": -0.6}, "P 3p": {"electrons_per_atom": 4.9, "centre_eV": -1.55, "lower_mark_eV": -2.3, "upper_mark_eV": -0.9}}, "shares_within_0.3_eV_of_the_valence_band_top_percent": {"Bi 6p": 72, "Ba 5d": 15, "P 3p": 10, "the rest": 4}, "shares_within_0.3_eV_of_the_conduction_band_bottom_percent": {"Ba 5d": 85, "P 3p": 3, "Bi 6p": 2, "the rest": 10}, "shares_of_the_highest_filled_state_percent": {"Bi 6p": 74, "P 3p": 16, "Ba 5d": 5, "the rest": 4}, "shares_of_the_lowest_empty_state_percent": {"Ba 5d": 88, "P 3p": 2, "the rest": 10}}, "ground_state": {"method": "r²SCAN+rVV10", "program": "our DFT code", "energy_above_hull_meV_per_atom": 38, "magnetic_order": "none"}, "notes_on_the_results": {"notes": ["The highest energy at which Ba 5p holds most of the states is −13.31 eV, and the next band begins 3.25 eV above that."]}, "run_times": {"this_property": ["Our DFT code, r²SCAN+rVV10 single point with density of states, 2 runs (6 atoms, 196 k-points, 1,372-point k-mesh for the density of states): 15 to 16 s each on 16 vCPUs (Intel Xeon).", "Of these, the runs added for the analysis of the shells (methods run: r²SCAN+rVV10) used 4.3 vCPU-minutes.", "Of these, the runs added for the analysis of the band edges (methods run: r²SCAN+rVV10) used 4.0 vCPU-minutes.", "A calculation may also rest on runs that weren't added for it."]}}